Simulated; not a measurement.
{"material": "amorphous SiO₂/largely crystalline HfO₂ with an oxide layer of 75% Ba and 25% Po", "family": "dipole layers between amorphous silica and largely crystalline hafnia", "design": {"dopant": "Ba", "codopant": "Po", "share": 25}, "added_cations_1e14_per_cm2": {"Ba": 5.44, "Po": 1.81}, "method": "Learned potentials made this structure. NEP89 quenched the two films, and PET-MAD relaxed them, and then, with every mass set to 25 u, melted the middle of the stack at 5000 K, held it at 3200 K for 4.5 ps, cooled it to 1400 K in 9 ps and then to 100 K, and relaxed it. r²SCAN at 500 eV (PAW, Γ point, dipole correction) then relaxed it for up to 12 steps, towards 0.12 eV/Å. Atoms tagged 0 stayed where the potentials put them, and those tagged 2 moved as one body. The undoped stacks' and crystalline oxides' values were calculated beforehand in the DFT code, with the same PAW files. A threshold shift is the vacuum step of a blank, which is the same stack with a layer of HfO₂, less this stack's.", "check_against_measurements": "This method missed its check: for six elements, differences between mean shifts were 0.32 V off, where 0.25 was allowed and predicting no change gives 0.44. That supports a large change's direction, and not its size. The other quantities are unchecked. No measured shift was compared for Ba. No measured shift was compared for Po.", "limits": "There is no silicon channel, gate metal or fixed charge, and the layer was put at the interface by hand. The potentials have no explicit long-range electrostatics. PET-MAD's energies favour large dipoles more than r²SCAN's do, so it probably exaggerates differences between layers. The slab's free faces can set its gap. The melt's height is fixed by an assumed volume for each oxide, which the added thickness mostly repeats.", "note": "This is one small glass. Its step scatters from glass to glass by 0.6 to 1.2 V, depending on the layer, so only the mean of many is a prediction. A state's shares are as the DFT code divides it among the atoms, and another division would give other shares.", "zero_of_the_shifts": "The blank only adds HfO₂ to HfO₂, which should shift nothing, yet its vacuum step lies 0.26 ± 0.05 V from that of the stack with no layer, for an unknown cause. So the zero of these shifts is unsure by about that much, and those from the blank were mostly more negative than the measured ones.", "threshold_shift_of_all_cells_V": {"mean": -1.208, "standard_error": 0.083, "cells": 128, "mean_from_the_stack_with_no_layer": -0.944}, "r2SCAN": {"vacuum_step_hafnia_less_silica_eV": -0.338, "slab_gap_eV": 3.242, "highest_filled_state_shares": {"O": 0.94, "Si": 0.0, "Hf": 0.03, "Ba": 0.02, "Po": 0.0}, "lowest_empty_state_shares": {"O": 0.5, "Si": 0.01, "Hf": 0.04, "Ba": 0.03, "Po": 0.42}, "threshold_shift_V": -1.568, "largest_force_left_eV_per_angstrom": 0.062, "dopants": {"Ba": {"effective_coordination_number": 6.24, "oxygen_bond_angstrom": 2.729, "share_of_its_oxygens_on_Si": 0.36, "share_of_its_oxygens_on_Hf": 0.64}, "Po": {"effective_coordination_number": 3.44, "oxygen_bond_angstrom": 2.08, "share_of_its_oxygens_on_Si": 0.29, "share_of_its_oxygens_on_Hf": 0.57}}, "Si_O_Si_bridges": 45, "oxygens_on_one_Si": 6, "O_O_bonds": 0}, "structure_from_the_learned_potentials": {"cell_angstrom": [10.5, 10.5, 30.0], "elements": "O O O O O Si O Si O O O O Si O Si O Si O Si O O O O Si O Si Si Si O Si O O O Si O Si Si O Si Si O O Si O O Si O Si O O O O O O O Si Si O O O O Si O O O O O O Si O O Si O Hf O O O O Hf Hf O O Hf O O Hf O O Hf O Hf O O O O O Hf O Hf O O O O O O O Hf O O O Hf Hf Hf O O Hf O Hf Hf O O O Hf Hf Hf O O O O O O Hf Hf Hf O O Hf O O O O O O Hf O O O Ba Ba O O Ba O Po Ba O Ba Po O Ba O O", "tags": "000101110101011001100000000101101110000000101101110011000101111110111101122221211211221121212222121122221221211221121212221111222112111211111212111111111111111111", "positions_angstrom": [[1.98, 3.914, 8.081], [7.871, 2.614, 8.199], [5.545, 5.747, 6.703], [3.737, 7.549, 9.272], [4.013, 0.08, 6.123], [2.576, 2.371, 11.372], [1.133, 5.782, 12.734], [0.356, 7.12, 12.109], [9.98, 6.447, 5.321], [5.661, 2.922, 10.912], [4.756, 4.007, 8.471], [5.036, 3.881, 13.296], [0.583, 4.335, 8.811], [6.102, 1.517, 13.263], [2.752, 7.918, 10.554], [0.914, 9.46, 9.061], [7.845, 2.907, 6.584], [7.453, 4.819, 12.688], [2.036, 0.012, 9.643], [8.814, 4.104, 6.063], [8.344, 1.584, 5.749], [6.611, 7.559, 8.38], [1.002, 4.284, 5.667], [5.262, 9.753, 6.739], [1.362, 9.98, 6.547], [8.335, 0.04, 6.271], [10.143, 5.045, 6.162], [5.193, 2.5, 12.421], [5.351, 8.254, 6.116], [5.036, 6.823, 11.613], [0.884, 4.836, 10.325], [2.798, 0.661, 8.375], [0.044, 0.524, 13.231], [6.243, 0.377, 14.499], [1.649, 3.182, 12.407], [9.176, 7.733, 5.96], [5.084, 4.227, 6.901], [10.095, 8.07, 7.256], [2.203, 3.553, 6.493], [0.196, 9.522, 7.612], [6.27, 3.27, 6.333], [4.989, 9.603, 8.326], [6.159, 5.053, 13.659], [9.394, 0.018, 7.526], [8.632, 1.762, 10.751], [4.742, 4.006, 10.072], [2.123, 1.965, 6.188], [0.819, 4.451, 11.902], [7.843, 0.102, 14.223], [5.075, 5.467, 10.706], [6.756, 10.362, 6.61], [8.835, 9.25, 5.342], [6.045, 1.145, 15.945], [3.516, 7.334, 11.874], [10.26, 2.956, 8.983], [2.582, 0.539, 6.775], [6.294, 7.138, 6.833], [2.868, 9.551, 10.664], [7.734, 7.048, 6.152], [5.591, 6.508, 13.104], [8.326, 4.385, 10.164], [8.645, 5.024, 11.612], [5.208, 9.671, 14.366], [9.345, 6.507, 11.664], [1.694, 1.27, 10.609], [10.331, 5.324, 7.764], [3.251, 3.495, 10.448], [1.217, 7.469, 10.732], [8.729, 2.827, 9.58], [5.761, 8.028, 10.752], [3.7, 4.014, 6.085], [5.295, 8.22, 9.18], [7.354, 1.071, 18.888], [1.818, 7.352, 23.151], [5.316, 0.669, 24.679], [0.068, 0.983, 22.852], [5.315, 3.476, 24.617], [3.62, 7.386, 18.931], [8.819, 2.102, 23.146], [9.462, 0.774, 19.209], [10.362, 2.645, 19.019], [1.816, 0.67, 24.674], [3.849, 8.624, 20.445], [4.82, 1.861, 18.356], [5.32, 8.73, 24.625], [5.319, 7.353, 23.155], [5.148, 7.15, 21.048], [2.186, 2.005, 18.209], [3.569, 10.018, 24.25], [9.074, 6.912, 16.52], [0.07, 10.02, 24.248], [3.074, 10.395, 19.718], [3.568, 0.984, 22.859], [8.818, 5.917, 24.676], [5.313, 5.916, 24.678], [7.072, 8.761, 22.674], [2.152, 10.325, 17.622], [0.068, 6.236, 22.856], [0.456, 3.805, 20.53], [9.014, 4.519, 20.523], [1.816, 5.916, 24.672], [3.568, 6.236, 22.856], [1.814, 3.477, 24.611], [7.067, 6.237, 22.863], [10.21, 7.315, 18.961], [3.561, 3.506, 22.661], [0.065, 4.766, 24.241], [1.803, 2.307, 21.025], [0.068, 8.757, 22.67], [7.056, 8.993, 17.244], [4.041, 5.548, 19.761], [3.564, 4.766, 24.242], [5.317, 2.102, 23.15], [9.783, 0.804, 17.217], [7.226, 6.302, 18.878], [7.069, 10.019, 24.254], [5.724, 4.594, 20.314], [1.817, 2.101, 23.143], [7.44, 5.62, 20.777], [1.821, 8.728, 24.62], [8.817, 3.478, 24.615], [0.063, 3.507, 22.658], [0.427, 2.402, 16.972], [6.93, 0.31, 20.762], [10.463, 8.476, 20.501], [8.725, 1.406, 21.052], [7.066, 3.51, 22.664], [7.068, 0.987, 22.865], [8.82, 8.729, 24.628], [4.052, 9.846, 17.199], [9.788, 4.032, 12.281], [7.066, 4.767, 24.247], [8.357, 7.716, 18.224], [3.488, 1.762, 19.908], [8.762, 7.24, 21.138], [8.823, 0.67, 24.676], [5.81, 0.115, 17.768], [1.864, 7.858, 20.994], [5.333, 1.568, 21.038], [5.61, 9.65, 19.743], [9.679, 2.714, 14.935], [3.577, 8.76, 22.669], [1.069, 4.296, 16.028], [8.819, 7.356, 23.156], [1.523, 8.822, 16.549], [0.585, 10.031, 19.307], [1.75, 1.076, 15.972], [5.266, 7.537, 16.098], [9.713, 9.265, 15.318], [8.597, 9.435, 19.767], [3.741, 1.714, 12.309], [3.784, 2.996, 16.209], [0.396, 8.241, 13.202], [8.983, 1.657, 13.094], [2.426, 9.978, 13.815], [6.409, 5.108, 15.219], [1.535, 6.464, 17.579], [9.614, 4.805, 15.406], [2.047, 4.905, 19.977], [6.815, 3.668, 18.048], [4.223, 4.944, 17.916], [9.249, 3.978, 17.156]]}, "structure_after_r2SCAN": {"cell_angstrom": [10.5, 10.5, 30.0], "elements": "O O O O O Si O Si O O O O Si O Si O Si O Si O O O O Si O Si Si Si O Si O O O Si O Si Si O Si Si O O Si O O Si O Si O O O O O O O Si Si O O O O Si O O O O O O Si O O Si O Hf O O O O Hf Hf O O Hf O O Hf O O Hf O Hf O O O O O Hf O Hf O O O O O O O Hf O O O Hf Hf Hf O O Hf O Hf Hf O O O Hf Hf Hf O O O O O O Hf Hf Hf O O Hf O O O O O O Hf O O O Ba Ba O O Ba O Po Ba O Ba Po O Ba O O", "tags": "000101110101011001100000000101101110000000101101110011000101111110111101122221211211221121212222121122221221211221121212221111222112111211111212111111111111111111", "positions_angstrom": [[1.98, 3.914, 8.081], [7.871, 2.614, 8.199], [5.545, 5.747, 6.703], [3.783, 7.524, 9.224], [4.013, 0.08, 6.123], [2.613, 2.367, 11.381], [1.154, 5.788, 12.674], [0.411, 7.106, 11.966], [9.98, 6.447, 5.321], [5.713, 2.928, 10.804], [4.756, 4.007, 8.471], [5.185, 3.792, 13.24], [0.583, 4.335, 8.811], [6.246, 1.391, 12.964], [2.794, 7.895, 10.492], [0.914, 9.46, 9.061], [7.845, 2.907, 6.584], [7.488, 4.885, 12.528], [2.041, 0.009, 9.643], [8.814, 4.104, 6.063], [8.344, 1.584, 5.749], [6.611, 7.559, 8.38], [1.002, 4.284, 5.667], [5.262, 9.753, 6.739], [1.362, 9.98, 6.547], [8.335, 0.04, 6.271], [10.143, 5.045, 6.162], [5.295, 2.446, 12.299], [5.351, 8.254, 6.116], [5.054, 6.828, 11.614], [0.933, 4.823, 10.302], [2.798, 0.661, 8.375], [0.192, 0.486, 12.992], [6.382, 0.226, 14.166], [1.686, 3.186, 12.406], [9.176, 7.733, 5.96], [5.084, 4.227, 6.901], [10.095, 8.07, 7.256], [2.203, 3.553, 6.493], [0.196, 9.522, 7.612], [6.27, 3.27, 6.333], [4.989, 9.603, 8.326], [6.258, 5.016, 13.567], [9.394, 0.018, 7.526], [8.613, 1.762, 10.705], [4.753, 4.026, 10.06], [2.123, 1.965, 6.188], [0.849, 4.44, 11.876], [7.973, -0.062, 13.886], [5.086, 5.481, 10.691], [6.756, 10.362, 6.61], [8.835, 9.25, 5.342], [6.225, 1.049, 15.581], [3.528, 7.334, 11.84], [10.26, 2.956, 8.983], [2.582, 0.539, 6.775], [6.294, 7.138, 6.833], [2.901, 9.527, 10.613], [7.734, 7.048, 6.152], [5.576, 6.452, 13.103], [8.35, 4.406, 10.059], [8.699, 5.044, 11.492], [5.339, 9.539, 14.046], [9.404, 6.516, 11.521], [1.734, 1.274, 10.604], [10.331, 5.324, 7.764], [3.275, 3.507, 10.463], [1.278, 7.398, 10.584], [8.729, 2.833, 9.557], [5.772, 8.04, 10.756], [3.7, 4.014, 6.085], [5.316, 8.226, 9.184], [7.536, 0.988, 18.482], [2.006, 7.308, 22.709], [5.503, 0.626, 24.237], [0.255, 0.939, 22.41], [5.502, 3.433, 24.175], [3.836, 7.363, 18.5], [9.006, 2.058, 22.704], [9.627, 0.749, 18.787], [10.56, 2.583, 18.574], [2.003, 0.626, 24.232], [4.042, 8.589, 20.035], [5.008, 1.794, 17.971], [5.507, 8.686, 24.183], [5.507, 7.31, 22.713], [5.328, 7.091, 20.62], [2.411, 1.95, 17.848], [3.756, 9.974, 23.808], [9.252, 6.792, 16.216], [0.257, 9.976, 23.806], [3.263, 10.354, 19.342], [3.755, 0.94, 22.417], [9.006, 5.873, 24.234], [5.501, 5.872, 24.236], [7.26, 8.718, 22.232], [2.31, 10.338, 17.293], [0.255, 6.192, 22.415], [0.629, 3.741, 20.094], [9.169, 4.444, 20.101], [2.004, 5.872, 24.23], [3.755, 6.193, 22.414], [2.002, 3.433, 24.169], [7.255, 6.194, 22.421], [10.419, 7.323, 18.526], [3.749, 3.462, 22.219], [0.253, 4.722, 23.799], [1.966, 2.259, 20.597], [0.255, 8.713, 22.228], [7.248, 8.892, 16.911], [4.198, 5.515, 19.379], [3.752, 4.722, 23.801], [5.504, 2.058, 22.708], [9.921, 0.749, 16.8], [7.328, 6.232, 18.493], [7.257, 9.976, 23.813], [5.846, 4.516, 19.925], [2.004, 2.058, 22.701], [7.587, 5.514, 20.39], [2.009, 8.684, 24.178], [9.004, 3.434, 24.173], [0.25, 3.464, 22.216], [0.516, 2.374, 16.498], [7.123, 0.244, 20.373], [10.68, 8.449, 20.085], [8.911, 1.375, 20.624], [7.254, 3.467, 22.222], [7.256, 0.943, 22.423], [9.007, 8.685, 24.186], [4.203, 9.818, 16.847], [9.806, 4.032, 12.174], [7.254, 4.723, 23.806], [8.492, 7.67, 17.989], [3.671, 1.726, 19.533], [8.926, 7.167, 20.66], [9.01, 0.627, 24.234], [5.986, 0.06, 17.391], [2.062, 7.8, 20.546], [5.531, 1.509, 20.616], [5.804, 9.582, 19.361], [9.827, 2.678, 14.689], [3.764, 8.716, 22.227], [1.105, 4.367, 15.738], [9.007, 7.312, 22.714], [1.703, 8.857, 16.142], [0.772, 10.016, 18.902], [1.916, 1.116, 15.607], [5.322, 7.356, 16.099], [9.786, 9.168, 15.097], [8.792, 9.386, 19.378], [3.809, 1.717, 12.275], [3.916, 2.904, 15.887], [0.48, 8.254, 13.013], [9.119, 1.577, 12.98], [2.591, 9.853, 13.711], [6.63, 5.029, 15.098], [1.73, 6.465, 17.167], [9.629, 4.881, 15.22], [2.214, 4.858, 19.554], [6.913, 3.586, 17.689], [4.38, 4.942, 17.52], [9.282, 3.947, 16.882]]}, "run_times": ["melt and quench of 2 cells with the learned potential PET-MAD, 64 runs (162 atoms): 1,970 to 12,846 s each on 4 vCPUs (AMD EPYC, Intel Xeon).", "r²SCAN relaxation, 128 runs (162 atoms): 371 to 2,532 s each on 16 vCPUs (AMD EPYC, Intel Xeon).", "HSE06 single point, 4 runs (162 atoms): 584 to 1,464 s each on 16 vCPUs (AMD EPYC, Intel Xeon)."]}